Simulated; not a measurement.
{"formula": "TlMnScBr6", "space_group": "P-31c", "property": "relaxed structure and formation energy", "method": {"name": "r²SCAN+U+rVV10 (U = 1.7 eV on Mn)", "program": "our DFT code", "known_error": "On oxides and halides with a U in our tests, it missed measured formation enthalpies by 0.03 eV per atom and volumes by 2% on average. Its competing phases and elements may have used any of our builds. Put on one zero, their energies agreed within 0.13 meV per atom in nine of ten, but about one magnetic run in fifty ended in another state."}, "notes": ["A learned potential took the relaxation's first steps, and DFT finished it. No distortion of lower symmetry was looked for, except any that an order of spins or orbitals brings, so the crystal may be unstable against one.", "The values with spin–orbit coupling rest on a further run, with no atom moved and the spins started along c. All the others leave it out. In our tests on six compounds, our DFT code and VASP differed by 0.01 eV per atom on average in the coupling's effect on the formation energy.", "The hull is built from a list of measured and predicted phases of these elements, in the same method. Most of those were relaxed by a learned potential and then loosely by DFT, which in a few left the potential's cell as it was.", "The energies of the metals with a U, and of O₂, F₂ and Cl₂, each have a shift that is fitted to measured formation enthalpies.", "Our list of phases has no other structure of this formula, so none was compared.", "In our tests on five chlorides and bromides, the gap in r²SCAN with a U was up to 1.5 eV too narrow.", "r²SCAN+U+rVV10 can choose the wrong magnetic order, or give one to a crystal that really has none."], "caution": "Some of these results are doubtful; see the notes after them.", "structure": {"cell": {"a": 6.921, "c": 14.003}, "sites": [["Tl", "2b", 0, 0, 0], ["Mn", "2c", "1/3", "2/3", 0.25], ["Sc", "2d", "2/3", "1/3", 0.25], ["Br", "12i", 0.0039, 0.3763, 0.6397]], "relaxed_in": "r²SCAN+U+rVV10 (U = 1.7 eV on Mn)", "before_relaxation": {"source": "a calculated one from the Alexandria database", "space_group": "P-31c", "cell": {"a": 6.977, "c": 14.675}, "sites": [["Tl", "2b", 0, 0, 0], ["Mn", "2c", "1/3", "2/3", 0.25], ["Sc", "2d", "2/3", "1/3", 0.25], ["Br", "12i", 0.0025, 0.3746, 0.6451]]}}, "values": {"formation_energy_eV_per_atom": -1.479, "energy_above_hull_meV_per_atom": 34, "band_gap_eV": 2.82, "gap_is_direct": false, "least_direct_gap_eV": 2.91, "density_g_per_cm3": 4.48, "volume_Å3_per_atom": 32.27, "magnetic_order": "antiferromagnetic", "kind_of_order_is_decided_in_this_method": false, "net_moment_μB_per_formula_unit": 0.0, "formation_energy_with_spin_orbit_eV_per_atom": -1.456, "band_gap_with_spin_orbit_eV": 2.75, "dimensions_of_bonding": 3, "is_polar": false, "nearest_neighbours_Å": {"Sc–Br": 2.65, "Mn–Br": 2.69, "Tl–Br": 3.25}, "neighbours": {"Tl": "6 Br at 3.25 Å [TlBr₆ octahedron]", "Mn": "6 Br at 2.69 Å [MnBr₆ octahedron, angles 82 to 98°]", "Sc": "6 Br at 2.65 Å [ScBr₆ octahedron, angles 84 to 98°]", "Br": "1 Sc at 2.65 Å, 1 Mn at 2.69 Å (Sc–Br–Mn 97°) and 1 Tl at 3.25 Å"}, "shortest_distances_of_other_pairs_Å": {"Mn–Sc": 4.0}, "lowest_mixture_of_other_formulas": [{"formula": "TlMnBr3", "space_group": "Pnma", "share_of_atoms": 0.556, "formation_energy_eV_per_atom": -1.159, "structure_is_by_analogy": true}, {"formula": "ScBr3", "space_group": "R-3", "share_of_atoms": 0.444, "formation_energy_eV_per_atom": -1.954, "structure_is_by_analogy": true}], "energy_above_that_mixture_meV_per_atom": 34}, "notes_on_the_results": {"notes": ["The lowest orders that were compared lie within 1 meV per magnetic atom of each other, so in this method the crystal would order only below about 10 K, if at all, unless other pairs of spins couple more strongly.", "Through its 6 Br, Tl shares corners with 6 Mn and 6 Sc. Through its 6 Br, Mn shares edges with 3 Sc, and corners with 6 Tl. Through its 6 Br, Sc shares edges with 3 Mn, and corners with 6 Tl.", "The formation energy is relative to hcp Tl, Mn's fitted energy, hcp Sc (ferromagnetic in r²SCAN+rVV10, unlike the real metal; the moments lower that metal by about 40 meV per Sc atom) and solid Br₂.", "The magnetic order is undecided, since the lowest states are too close to rank with confidence.", "The gap depends on the order: in r²SCAN+U+rVV10 and on the same k-points, another state, with a net moment of 5.0 μB per formula unit, has a gap that is 0.17 eV narrower.", "Occupations of the d shells' natural orbitals, out of 1 for each spin, with U = 1.7 eV on Mn: Mn, majority 1.00 × 5 and minority 0.10 × 2, 0.02 × 3.", "The band gap is indirect, from a point near k = (0.33, 0.33, 0.32) to M. The least direct gap lies at a point near k = (0.33, 0.33, 0.32). Here k is in the reciprocal axes of the conventional cell."]}, "run_times": {"relaxation_and_ground_state": ["The learned potential PET-OMat, first guess at the structure, which DFT may not use (18 atoms): 9 s on 4 vCPUs (Intel Xeon).", "Our DFT code, r²SCAN+U+rVV10 single point, 6 runs (spin-polarised): from 4 s (18 atoms, 32 k-points, light settings) to 22 s (36 atoms, 16 k-points, light settings) on 16 vCPUs, summing to 71 s.", "Our DFT code, r²SCAN+U+rVV10 single point, 3 runs (18 atoms, spin-polarised, light settings): from 7 s (12 k-points) to 13 s (18 k-points) on 4 vCPUs (AMD EPYC), summing to 29 s.", "Our DFT code, r²SCAN+U+rVV10 relaxation, 3 runs (18 atoms, spin-polarised): from 21 s (75 k-points, 2 steps) to 26 s (32 k-points, 7 steps) on 16 vCPUs (Intel Xeon), summing to 71 s.", "Our DFT code, r²SCAN+U+rVV10 single point with band energies, 3 runs (18 atoms, spin-polarised): from 12 s (75 k-points, bands at 16 k-points) to 18 s (12 k-points, bands at 9 k-points) on 16 vCPUs, summing to 43 s.", "Our DFT code, r²SCAN+U+rVV10+SOC single point with band energies (18 atoms, 12 k-points, bands at 9 k-points): 28 s on 16 vCPUs (Intel Xeon).", "Together these used 59 vCPU-minutes."]}}